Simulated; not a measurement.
{"formula": "Ce2OSe2", "space_group": "Ibam", "property": "magnetic ground state among collinear orders", "method": {"name": "r²SCAN", "program": "dft", "known_error": "On compounds of Ce, Yb and the actinides in our tests, it told rightly whether a magnet has a net moment or is an antiferromagnet in 29 of 41, and gave moments to 30 of 43 that have no magnetic order. Its competing phases and elements may have used any of our builds. Put on one zero, their energies agreed within 0.13 meV per atom in nine of ten, but about one magnetic run in fifty ended in another state."}, "notes": ["The moments are spins alone, and a site's is that within a sphere whose radius is about 0.4 of its atom's shortest bond.", "The polarisation is averaged over about 0.1 eV.", "r²SCAN leaves the 4f electron of trivalent Ce at the Fermi level, which can make an insulator a metal. A partly filled 4f shell has several states in r²SCAN, and a calculation can end in one that is up to 0.1 eV per atom above the lowest.", "r²SCAN can give a metal moments that are too large, or that the real one lacks, and can choose the wrong order.", "The moment on Ce is the spin alone, without the orbital moment, which opposes the spin and is usually larger."], "caution": "Some of these results are doubtful; see the notes after them.", "values": {"magnetic_order": "ferromagnetic", "kind_of_order_is_decided_in_this_method": false, "net_moment_μB_per_formula_unit": 2.0, "magnetisation_T": 0.2, "site_moments_μB": {"Ce": 0.93, "O": -0.03}, "spin_polarisation_at_fermi_level_percent": 82, "list_of_orders": [{"order": "parallel spins", "energy_meV_per_magnetic_atom": 0}, {"order": "spins opposed in all of the Ce–Ce pairs at 3.66 Å, 1/3 at 4.64 Å, half at 5.99 Å and none at 6.62 Å", "energy_meV_per_magnetic_atom": 1.7}, {"order": "spins opposed in none of the Ce–Ce pairs at 3.66 Å, 2/3 at 4.64 Å, half at 5.99 Å and none at 6.62 Å", "energy_meV_per_magnetic_atom": 2.3}, {"order": "spins opposed in all of the Ce–Ce pairs at 3.66 Å, 1/3 at 4.64 Å, 1/4 at 5.99 Å and all at 6.62 Å", "energy_meV_per_magnetic_atom": 2.4}]}, "structure": {"cell": {"a": 6.62, "b": 11.922, "c": 5.996}, "sites": [["Ce", "8j", 0.2035, 0.1036, 0], ["O", "4a", 0, 0, 0.25], ["Se", "8j", 0.1648, 0.3545, 0]], "relaxed_in": "r²SCAN", "starting_structure": "a calculated one from the Alexandria database"}, "ground_state": {"method": "r²SCAN", "program": "dft", "energy_above_hull_meV_per_atom": 10}, "notes_on_the_results": {"notes": ["By their coarse meshes of k-points, the list's energies can be several meV off.", "The crystal lies 10 meV per atom above another structure of this formula, one built by analogy in space group Pnma.", "The magnetic order is undecided, since the lowest states are too close to rank with confidence. One of them has opposed spins and no net moment, and the values are for another. The pairs that Se bridges at over 140° are Ce–Se–Ce at 5.99 Å (143 to 159°) and 6.62 Å (163°).", "This is the lowest state found from 12 collinear starts. The list's distances and energies, per Ce, are from rougher runs with fewer k-points, on the structure relaxed from parallel spins. With the full k-points, and relaxed only where that promised a gain, the best other state lies 1.5 meV per Ce higher. The list leaves out further states, from +2.7 up.", "It isn't a half-metal: the minority spin has a gap of 1.28 eV, but the Fermi level lies 0.12 eV above it.", "The ground state's bands, in r²SCAN, touch or overlap only slightly, and that functional can close a real gap."]}}